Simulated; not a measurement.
{"formula": "MgHg2S3", "space_group": "Imm2", "property": "point defect", "of": {"defect": "interstitial S"}, "method": {"name": "HSE06 supercell at one k-point, with the atoms held where r²SCAN+rVV10 left them after a search in PBEsol, and corrected for its size", "program": "VASP 6.6.1, with our DFT code for the band gap and the permittivities, and pydefect 0.10.1 for the correction"}, "notes": ["Charges from +4 to −2 were calculated, in a supercell of 48 atoms whose images lie 10.1 Å apart. There, at one mean-value k-point, away from Γ, VASP relaxed 25 defect structures with PBEsol, and then, with r²SCAN+rVV10, the best at each charge that the defect held. A relaxation stops, often at its first step in the second functional, once it is predicted to gain under 4 meV more in the first or 8 meV in the second, and that gain is counted. One that runs out of steps may have up to 50 meV left. The size correction (after Kumagai and Oba) uses a static permittivity of 13.0 to 15.6 by axis.", "Only its likeliest places were calculated, so a lower one may have been missed. Only the nearest neighbours are listed, so longer bonds may be left out.", "The remaining notes are on the crystal's structure and ground state.", "Without spin–orbit coupling, a narrow gap in r²SCAN+rVV10 of a compound of Sb, Te, Hg or Tl can be too wide as well as too narrow."], "caution": "Some of these results are doubtful; see the notes after them.", "structure": {"cell": {"a": 4.125, "b": 12.313, "c": 5.781}, "sites": [["Mg", "2a", 0, 0, 0], ["Hg", "4d", 0, 0.3348, 0.0057], ["S", "2b", 0, 0.5, 0.2739], ["S", "4d", 0, 0.161, 0.2455]], "relaxed_in": "r²SCAN+rVV10", "starting_structure": "a calculated one from the Alexandria database"}, "values": {"host_band_gap_eV": 1.54, "stable_charges": [4, 2, 0], "further_charges_may_be_stable": true, "transition_levels": [{"charges": "+4/+2", "above_valence_band_eV": 0.05, "below_conduction_band_eV": 1.49}, {"charges": "+2/0", "above_valence_band_eV": 0.55, "below_conduction_band_eV": 0.99}]}, "ground_state": {"method": "r²SCAN+rVV10", "program": "our DFT code", "energy_above_hull_meV_per_atom": 54, "magnetic_order": "none"}, "notes_on_the_results": {"notes": ["VASP then ran HSE06 on five of the defect's structures and on the perfect cell, with the atoms held. Those are the states that were stable in r²SCAN or might become so, and the hybrid hasn't tested any other charge. The valence-band top is the perfect cell's highest level, moved by r²SCAN's step from its k-point to the true top, and the gap of 1.5 eV is HSE06's by our DFT code. These values leave out spin–orbit coupling, which narrows the ground state's gap by 0.02 eV.", "As the Fermi level rises through the gap, the defect's charge goes from +4 to +2, then 0. (+4/+2) lies 0.05 eV above the valence-band top and 1.49 eV below the conduction-band bottom. It takes more than one electron at once, but there the charge +3 lies 0.08 eV higher, so near that a negative U isn't shown. (+2/0) lies 0.55 eV above the valence-band top and 0.99 eV below the conduction-band bottom. It takes more than one electron at once (negative U), and there the charge +1 lies 0.26 eV higher. No negative state was found to be stable in the gap.", "Counting from the valence-band top, the study from r²SCAN+rVV10's energies, in the same gap, has (+3/+2) at 0.01 eV; (+2/0) at 0.52 eV.", "At a charge of 0, it has 1 S at 2.11 Å and 2 Mg at 2.55 Å, and one S atom has moved 1.1 Å away from it. At a charge of +2, it has 2 S at 2.02 to 2.11 Å, and one Hg atom has moved 1.4 Å away from it. At a charge of +4, it has 3 S at 2.07 Å, and 2 Hg atoms have moved 1.1 to 1.2 Å away from it.", "That near the valence-band top, and at so high a charge, (+4/+2) may not lie in the gap at all, given the error of the correction for the cell's size. The search stops at a charge of +4, though the defect has more electrons to lose. So a level may be missing where the Fermi level is low.", "Another form of this crystal is 1 meV per atom lower, so this one may be unstable to a distortion that this supercell can't hold."], "on_the_method": {"known_error": "This sort of defect wasn't checked systematically, but donors' levels deeper than 0.1 eV were 0.3 eV from measured ones on average, and anion vacancies' 0.5 eV."}}, "run_times": {"this_property": ["Our DFT code, r²SCAN single point, 2 runs (6 atoms): 4 s (64 k-points) and 12 s (243 k-points) on 4 vCPUs (Intel Xeon 6975P-C).", "Our DFT code, r²SCAN single point with band energies (6 atoms, 144 k-points, bands at 162 k-points): 7 s on 16 vCPUs (AMD EPYC).", "Our DFT code, r²SCAN single point with band energies (6 atoms, 144 k-points, bands at 4 k-points): 7 s on 4 vCPUs (Intel Xeon Platinum 8488C).", "Our DFT code, HSE06 single point (6 atoms, 135 k-points): 48 s on 16 vCPUs (AMD EPYC).", "Our DFT code, r²SCAN single point with band energies (6 atoms, 135 k-points, bands at 4 k-points): 10 s on 4 vCPUs (AMD EPYC).", "Our DFT code, r²SCAN DFPT Γ-point phonons, permittivity and Born charges with their ground state (6 atoms, 144 k-points, 972-point k-mesh for the density and further k-points of its own for the field's response): 58 s on 16 vCPUs (AMD EPYC).", "pydefect, finite-size charge corrections, 29 runs: 2 to 4 s each on 4 vCPUs (AMD EPYC), summing to 82 s.", "Its runs, timed or not, include those on the perfect crystal, and the semilocal search for the defect's structures."]}}